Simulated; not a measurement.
{"formula": "LaMgAg2In2", "space_group": "P-3m1", "property": "orbital make-up of the electronic states", "method": {"name": "r²SCAN, with Löwdin's projections of the states", "program": "our DFT code", "known_error": "In our tests on 61 crystals, our DFT code and VASP agreed within 0.05 eV on a centre and 1 point on a share nine times in ten, but another choice of orbitals often changes a share by 10 to 60% of itself, and typically moves a centre by 0.1 eV, or by 0.3 for an early metal's d and 0.7 for a metal's p."}, "notes": ["Our DFT code projects the states on free atoms' orbitals, made orthogonal by Löwdin's method, and our own script averages over energy, so counts and shares are approximate.", "A shell's centre is the mean energy of the middle 80% of its filled states, over all its element's atoms, and its marks are the means around their 10% and 90% points. Its count includes its share of the bonds, so a formally empty shell has one too.", "Energies are from the Fermi level, and states are counted down to −12 eV, or −17 for La 5d, In 5s and In 5p. A shell may have gaps between its marks, so its centre is a mean and needn't be a level. Weight in a distant band can pull a mark far out, and the centre too.", "Densities of states are of both spins, and are converged to about 5%, except beside narrow peaks and in dips. Those at the Fermi level are averaged over about 0.1 eV, so beside a steep edge they take in its tail.", "The rest of the states lies in shells that aren't named, such as most elements' outer s, or in no orbital, as between the atoms. Most metals' empty p shells aren't projected on, so their neighbours' counts and shares take in part of that weight.", "The d shell of La is wide enough to take in part of the neighbours' states, so its weight in the filled states and at the Fermi level can be too high.", "The f shell of La is empty in the free atom, so its count is mixed in from other states, and its weight in the filled states and at the Fermi level depends much on the projection.", "These states are calculated without spin–orbit coupling, which would split In 5p."], "values": {"filled_shells": {"La 5d": {"electrons_per_atom": 2.2, "centre_eV": -1.68, "lower_mark_eV": -5.6, "upper_mark_eV": -0.2}, "La 4f": {"electrons_per_atom": 0.1, "centre_eV": -1.22, "lower_mark_eV": -4.4, "upper_mark_eV": -0.1}, "Ag 4d": {"electrons_per_atom": 9.8, "centre_eV": -5.12, "lower_mark_eV": -5.8, "upper_mark_eV": -4.4}, "In 5s": {"electrons_per_atom": 1.4, "centre_eV": -5.64, "lower_mark_eV": -7.5, "upper_mark_eV": -2.1}, "In 5p": {"electrons_per_atom": 2.7, "centre_eV": -2.05, "lower_mark_eV": -5.5, "upper_mark_eV": -0.3}}, "states_at_the_fermi_level_per_eV_per_atom": 0.59, "mean_states_per_eV_per_atom_in_ranges_from_the_fermi_level": {"−1.5 to 0 eV": 0.51, "−0.3 to 0 eV": 0.63, "0 to 0.3 eV": 0.5, "0 to 1.5 eV": 0.38}, "shares_at_the_fermi_level_percent": {"In 5p": 44, "La 5d": 38, "Ag 4d": 4, "La 4f": 3, "In 5s": 2, "the rest": 10}, "states_at_the_fermi_level_per_eV_per_atom_of_its_element": {"La 5d": 1.36, "La 4f": 0.1, "Ag 4d": 0.072, "In 5s": 0.029, "In 5p": 0.77}}, "structure": {"cell": {"a": 4.717, "c": 7.434}, "sites": [["La", "1a", 0, 0, 0], ["Mg", "1b", 0, 0, 0.5], ["Ag", "2d", "1/3", "2/3", 0.3233], ["In", "2d", "1/3", "2/3", 0.7294]], "relaxed_in": "r²SCAN", "starting_structure": "a calculated one from the Alexandria database"}, "ground_state": {"method": "r²SCAN", "program": "our DFT code", "energy_above_hull_meV_per_atom": 50, "magnetic_order": "none"}, "notes_on_the_results": {"notes": ["Within 1.5 eV of the Fermi level the density of states, per eV and atom and averaged over about 0.1 eV, is highest (0.73) at the upper end of that range. Within 1.5 eV of the Fermi level it is lowest (0.14) at +1.25 eV."]}, "run_times": {"this_property": ["Our DFT code, r²SCAN single point with density of states (6 atoms, 405 k-points, 2,304-point k-mesh for the density of states): 13 s on 16 vCPUs (AMD EPYC)."]}}